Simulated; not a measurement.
{"formula": "LaCeCu2Ge2", "space_group": "P-3m1", "property": "orbital make-up of the electronic states", "method": {"name": "r²SCAN, with Löwdin's projections of the states", "program": "our DFT code", "known_error": "In our tests on 61 crystals, our DFT code and VASP agreed within 0.05 eV on a centre and 1 point on a share nine times in ten, but another choice of orbitals often changes a share by 10 to 60% of itself, and typically moves a centre by 0.1 eV, or by 0.3 for an early metal's d and 0.7 for a metal's p."}, "notes": ["Our DFT code projects the states on free atoms' orbitals, made orthogonal by Löwdin's method, and our own script averages over energy, so counts and shares are approximate.", "A shell's centre is the mean energy of the middle 80% of its filled states, over all its element's atoms, and its marks are the means around their 10% and 90% points. Its count includes its share of the bonds, so a formally empty shell has one too.", "Energies are from the Fermi level, and states are counted down to −12 eV, or −17 for La 5d, Ce 5d, Ge 4s and Ge 4p. A shell may have gaps between its marks, so its centre is a mean and needn't be a level. Weight in a distant band can pull a mark far out, and the centre too.", "Densities of states are of both spins, and are converged to about 5%, except beside narrow peaks and in dips. Those at the Fermi level are averaged over about 0.1 eV, so beside a steep edge they take in its tail.", "The rest of the states lies in shells that aren't named, such as most elements' outer s, or in no orbital, as between the atoms. Most metals' empty p shells aren't projected on, so their neighbours' counts and shares take in part of that weight.", "The d shells of La and Ce are wide enough to take in part of the neighbours' states, so their weight in the filled states and at the Fermi level can be too high.", "The f shell of La is empty in the free atom, so its count is mixed in from other states, and its weight in the filled states and at the Fermi level depends much on the projection.", "These states are calculated without spin–orbit coupling, which would split Ce 4f.", "The remaining notes are on the crystal's structure and ground state.", "r²SCAN leaves the 4f electron of trivalent Ce at the Fermi level, which can make an insulator a metal. A partly filled 4f shell has several states in r²SCAN, and a calculation can end in one that is up to 0.1 eV per atom above the lowest.", "r²SCAN can give a metal moments that are too large, or that the real one lacks, and can choose the wrong order."], "caution": "The crystal's structure or ground state is in some doubt; see the notes after the results.", "values": {"filled_shells": {"La 5d": {"electrons_per_atom": 2.0, "centre_eV": -2.56, "lower_mark_eV": -7.3, "upper_mark_eV": -0.7}, "La 4f": {"electrons_per_atom": 0.2, "centre_eV": -1.73, "lower_mark_eV": -4.6, "upper_mark_eV": -0.5}, "Ce 5d": {"electrons_per_atom": 2.1, "centre_eV": -2.6, "lower_mark_eV": -7.3, "upper_mark_eV": -0.7}, "Ce 4f": {"electrons_per_atom": 1.2, "centre_eV": -0.33, "lower_mark_eV": -1.6, "upper_mark_eV": -0.2}, "Cu 3d": {"electrons_per_atom": 9.7, "centre_eV": -3.33, "lower_mark_eV": -3.9, "upper_mark_eV": -2.5}, "Ge 4s": {"electrons_per_atom": 1.4, "centre_eV": -8.59, "lower_mark_eV": -9.1, "upper_mark_eV": -5.3}, "Ge 4p": {"electrons_per_atom": 3.3, "centre_eV": -2.23, "lower_mark_eV": -4.5, "upper_mark_eV": -0.8}}, "states_at_the_fermi_level_per_eV_per_atom": 0.23, "mean_states_per_eV_per_atom_in_ranges_from_the_fermi_level": {"−1.5 to 0 eV": 0.71, "−0.3 to 0 eV": 0.63, "0 to 0.3 eV": 0.72, "0 to 1.5 eV": 1.11}, "shares_at_the_fermi_level_percent": {"La 5d": 29, "Ce 5d": 24, "Ce 4f": 17, "Ge 4p": 14, "Cu 3d": 7, "La 4f": 2, "the rest": 8}, "states_at_the_fermi_level_per_eV_per_atom_of_its_element": {"La 5d": 0.41, "La 4f": 0.021, "Ce 5d": 0.33, "Ce 4f": 0.23, "Cu 3d": 0.047, "Ge 4s": 0.003, "Ge 4p": 0.094}}, "structure": {"cell": {"a": 4.284, "c": 8.152}, "sites": [["La", "1a", 0, 0, 0], ["Ce", "1b", 0, 0, 0.5], ["Cu", "2d", "1/3", "2/3", 0.2574], ["Ge", "2d", "1/3", "2/3", 0.7458]], "relaxed_in": "r²SCAN", "starting_structure": "a calculated one from the Open Quantum Materials Database"}, "ground_state": {"method": "r²SCAN", "program": "our DFT code", "energy_above_hull_meV_per_atom": 0, "magnetic_order": "ferromagnetic", "kind_of_order_is_decided_in_this_method": false}, "notes_on_the_results": {"notes": ["Within 1.5 eV of the Fermi level the density of states, per eV and atom and averaged over about 0.1 eV, is highest (3.18) at the upper end of that range. Within 1.5 eV of the Fermi level it is lowest (0.22) at −0.05 eV.", "The remaining notes are on the crystal's structure and ground state.", "The magnetic order is undecided, since the lowest states are too close to rank with confidence."]}, "run_times": {"this_property": ["Our DFT code, r²SCAN single point with density of states (6 atoms, 500 k-points, 2,592-point k-mesh for the density of states, spin-polarised): 54 s on 16 vCPUs (Intel Xeon)."]}}